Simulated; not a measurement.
{"formula": "Cu2CoBr5", "space_group": "Cm", "property": "magnetic ground state among collinear orders", "method": {"name": "r²SCAN+U+rVV10 (U = 2.3 eV on Co)", "program": "dft", "known_error": "On oxides and halides with a U in our tests, it told rightly whether a magnet has a net moment or is an antiferromagnet in 158 of 184, missed measured ordered moments by 0.3 μB on average, and gave an order to 10 of 11 that really have none. Its competing phases and elements may have used any of our builds. Put on one zero, their energies agreed within 0.13 meV per atom in nine of ten, but about one magnetic run in fifty ended in another state."}, "notes": ["The moments are spins alone, and a site's is that within a sphere whose radius is about 0.4 of its atom's shortest bond.", "A label such as Br1 counts that element's sites, in the structure's order.", "The polarisation is averaged over about 0.1 eV.", "r²SCAN binds monovalent Cu in halides too weakly against divalent Cu and the metal, by 0.3 to 0.5 eV for each Cu atom in our tests against measurement. So it makes the real CuCl, CuBr and CuI unstable, and halides with less Cu too stable."], "caution": "Some of these results are doubtful; see the notes after them.", "structure": {"cell": {"a": 11.485, "b": 7.378, "c": 6.274, "beta": 120.05}, "sites": [["Cu", "4b", 0, 0.3086, 0], ["Co", "2a", -0.0727, 0, 0.4125], ["Br", "2a", -0.0549, 0, 0.8196], ["Br", "2a", 0.3485, 0, 0.6844], ["Br", "2a", 0.7012, 0, 0.06], ["Br", "4b", 0.0455, 0.2641, 0.4081]], "relaxed_in": "r²SCAN+U+rVV10 (U = 2.3 eV on Co)", "starting_structure": "a calculated one from the Alexandria database"}, "values": {"magnetic_order": "ferrimagnetic", "kind_of_order_is_decided_in_this_method": false, "net_moment_μB_per_formula_unit": 2.0, "magnetisation_T": 0.1, "site_moments_μB": {"Cu": -0.28, "Co": 2.56, "Br1": -0.03, "Br2": -0.1}, "spin_polarisation_at_fermi_level_percent": 100, "whole_band_gap_of_the_insulating_spin_eV": 2.27, "list_of_orders": [{"order": "parallel spins on Co with Cu opposed", "energy_meV_per_magnetic_atom": 0}, {"order": "spins opposed in all of the Co–Co pairs at 6.27 Å and all at 6.83 Å", "energy_meV_per_magnetic_atom": 2.6}, {"order": "spins opposed in none of the Co–Co pairs at 6.27 Å and all at 6.83 Å", "energy_meV_per_magnetic_atom": 5.9}, {"order": "spins opposed in all of the Co–Co pairs at 6.27 Å and none at 6.83 Å", "energy_meV_per_magnetic_atom": 10.5}]}, "ground_state": {"method": "r²SCAN+U+rVV10", "program": "dft", "energy_above_hull_meV_per_atom": 105}, "notes_on_the_results": {"notes": ["By their coarse meshes of k-points, the list's energies can be several meV off.", "The crystal's relaxation moved far from the starting structure.", "The crystal's strongest bonds, judged by their lengths, formed layers before its relaxation, and now form a three-dimensional network.", "The magnetic order is undecided, since the lowest states are too close to rank with confidence. One of them has opposed spins and no net moment, and the values are for another.", "This is the lowest state found from 17 collinear starts. The list's distances and energies, per Co, are from rougher runs with fewer k-points, on the structure relaxed from parallel spins. With the full k-points, and relaxed only where that promised a gain, the best other state whose large spins aren't parallel lies 3.4 meV per Co higher. The list leaves out further states, from +16.5 up.", "The electrons with a U may settle in several states, and this is the lowest that a search found in this cell. A run that starts from free atoms' orbitals, with high parallel spins, ends instead in another metallic state. That lies 7 meV per atom above the lowest state that a search of the orbitals finds, with both on a starting guess that a learned potential had relaxed and DFT hadn't.", "It is a half-metal, with its gap in the minority spin.", "The crystal comes out as a metal with its U, which suits insulators: a U favours moments, and an order of charges or orbitals that would open a gap can be missed."]}}